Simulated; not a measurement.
{"formula": "NTe2O7", "space_group": "Pnma", "property": "band gap", "method": {"name": "HSE06, without phonons or spin–orbit coupling", "program": "dft", "known_error": "In our tests HSE06 and r²SCAN disagreed on which magnets are half-metals, as on Co₂MnSi and Co₂FeSi, and we have no test of one spin's gap against measurement."}, "notes": ["HSE06 exaggerates a metal's splitting of the spins, and can make a half-metal of one that really has no such gap, or no moments.", "The calculation keeps the crystal's symmetry, so it could miss a gap that needs orbitals or charges to order, or atoms to pair.", "The remaining notes are on the crystal's structure and ground state.", "Without a U, r²SCAN+rVV10 can turn an insulating oxide or halide with moments into a metal.", "r²SCAN+rVV10 can give a metal moments that are too large, or that the real one lacks, and can choose the wrong order."], "caution": "The crystal's structure or ground state is in some doubt; see the notes after the results.", "values": {"band_gap_eV": 0.0, "gap_of_one_spin_eV": 4.58, "sizes_of_the_largest_moments_within_atomic_spheres_μB": {"O": 0.22}}, "structure": {"cell": {"a": 15.176, "b": 8.7, "c": 4.366}, "sites": [["N", "4c", 0.0584, 0.25, 0.2206], ["Te", "8d", 0.1698, 0.5732, -0.0591], ["O", "4c", 0.1027, 0.25, -0.0234], ["O", "4c", 0.2572, 0.25, 0.3405], ["O", "4c", 0.4031, 0.25, 0.5935], ["O", "8d", 0.0373, 0.1256, 0.3353], ["O", "8d", 0.212, 0.5424, 0.346]], "relaxed_in": "r²SCAN+rVV10", "starting_structure": "a calculated one from the Materials Project"}, "ground_state": {"method": "r²SCAN+rVV10", "program": "dft", "energy_above_hull_meV_per_atom": 185, "band_gap_eV": 0.0, "band_gap_with_spin_orbit_eV": 0.0, "magnetic_order": "ferromagnetic", "kind_of_order_is_decided_in_this_method": false}, "notes_on_the_results": {"notes": ["The bands touch, cross or nearly do, so any gap is under 0.05 eV.", "The band edges aren't followed once the gap has closed, so how far the bands overlap or have crossed is unknown.", "It is a half-metal in HSE06: the majority spin has a gap of 4.58 eV, with the Fermi level about 0.4 eV above the gap's lower edge.", "In r²SCAN+rVV10 it is a half-metal too.", "The remaining notes are on the crystal's structure and ground state.", "The crystal's relaxation moved far from the starting structure.", "The magnetic order is undecided, since the lowest states are too close to rank with confidence."]}, "run_times": {"this_property": ["HSE06 single point with band energies (40 atoms, 30 k-points, bands at 10 k-points, spin-polarised): 3.6 min on 32 vCPUs (Intel Xeon)."]}}